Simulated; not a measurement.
{"material": "amorphous SiO₂/largely crystalline HfO₂ with an oxide layer of 75% Ba and 25% Nb", "family": "dipole layers between amorphous silica and largely crystalline hafnia", "design": {"dopant": "Nb", "codopant": "Ba", "share": 75}, "added_cations_1e14_per_cm2": {"Ba": 5.44, "Nb": 1.81}, "method": "Learned potentials made this structure. NEP89 quenched the two films, and PET-MAD relaxed them, and then, with every mass set to 25 u, melted the middle of the stack at 5000 K, held it at 3200 K for 4.5 ps, cooled it to 1400 K in 9 ps and then to 100 K, and relaxed it. r²SCAN at 500 eV (PAW, Γ point, dipole correction) then relaxed it for up to 12 steps, towards 0.12 eV/Å. Atoms tagged 0 stayed where the potentials put them, and those tagged 2 moved as one body. The undoped stacks' and crystalline oxides' values were calculated beforehand in the DFT code, with the same PAW files. A threshold shift is the vacuum step of a blank, which is the same stack with a layer of HfO₂, less this stack's.", "check_against_measurements": "This method missed its check: for six elements, differences between mean shifts were 0.32 V off, where 0.25 was allowed and predicting no change gives 0.44. That supports a large change's direction, and not its size. The other quantities are unchecked. No measured shift was compared for Ba. No measured shift was compared for Nb.", "limits": "There is no silicon channel, gate metal or fixed charge, and the layer was put at the interface by hand. The potentials have no explicit long-range electrostatics. PET-MAD's energies favour large dipoles more than r²SCAN's do, so it probably exaggerates differences between layers. The slab's free faces can set its gap. The melt's height is fixed by an assumed volume for each oxide, which the added thickness mostly repeats.", "note": "This is one small glass. Its step scatters from glass to glass by 0.6 to 1.2 V, depending on the layer, so only the mean of many is a prediction. A state's shares are as the DFT code divides it among the atoms, and another division would give other shares.", "zero_of_the_shifts": "The blank only adds HfO₂ to HfO₂, which should shift nothing, yet its vacuum step lies 0.26 ± 0.05 V from that of the stack with no layer, for an unknown cause. So the zero of these shifts is unsure by about that much, and those from the blank were mostly more negative than the measured ones.", "threshold_shift_of_all_cells_V": {"mean": -1.18, "standard_error": 0.075, "cells": 127, "mean_from_the_stack_with_no_layer": -0.92}, "r2SCAN": {"vacuum_step_hafnia_less_silica_eV": -0.76, "slab_gap_eV": 4.095, "highest_filled_state_shares": {"O": 0.94, "Si": 0.02, "Hf": 0.01, "Ba": 0.03, "Nb": 0.0}, "lowest_empty_state_shares": {"O": 0.47, "Si": 0.01, "Hf": 0.31, "Ba": 0.19, "Nb": 0.04}, "threshold_shift_V": -0.92, "largest_force_left_eV_per_angstrom": 0.1, "dopants": {"Ba": {"effective_coordination_number": 5.41, "oxygen_bond_angstrom": 2.668, "share_of_its_oxygens_on_Si": 0.54, "share_of_its_oxygens_on_Hf": 0.42}, "Nb": {"effective_coordination_number": 3.92, "oxygen_bond_angstrom": 1.856, "share_of_its_oxygens_on_Si": 0.12, "share_of_its_oxygens_on_Hf": 0.5}}, "Si_O_Si_bridges": 43, "oxygens_on_one_Si": 10, "O_O_bonds": 0}, "structure_from_the_learned_potentials": {"cell_angstrom": [10.5, 10.5, 30.0], "elements": "O O Si O O Si O Si Si O O O Si O O O O O O O O O O Si O O O O O Si Si O Si Si O O O O Si O O O O Si Si O Si Si Si O O Si Si O Si O O O Si O O O Si O Si O O Si O O O Si O O Hf O O O Hf O Hf O O O O O O Hf O O Hf O O O O O Hf O Hf O Hf O Hf O Hf Hf O Hf Hf Hf O Hf O O Hf O O Hf O Hf O Hf O O O O O O O O Hf Hf O Hf O O O O Hf O Hf O O O Ba O O O Ba O Ba Nb O O Ba O Nb Ba Ba O O O O", "tags": "1011100100000111101111000110011001011110001000101000001011010010000110101212212112111221121111211222112222122221212121221122122111121112222112121111111111111111111", "positions_angstrom": [[6.576, 7.115, 11.222], [4.267, 9.809, 9.013], [3.917, 2.399, 13.142], [10.227, 3.202, 13.869], [2.626, 1.248, 10.2], [1.011, 0.326, 6.966], [6.202, 9.382, 7.093], [8.388, 10.11, 13.0], [4.406, 6.244, 7.434], [1.91, 1.123, 5.864], [3.037, 5.492, 7.825], [6.726, 3.792, 5.405], [10.164, 8.204, 6.853], [1.224, 6.756, 10.189], [0.483, 2.481, 11.401], [2.914, 3.112, 11.996], [8.423, 3.01, 11.853], [7.624, 4.59, 7.823], [2.161, 9.233, 10.593], [9.464, 0.797, 12.76], [5.211, 3.29, 13.339], [4.396, 0.93, 12.538], [8.337, 10.475, 8.083], [10.288, 6.881, 9.394], [7.386, 8.302, 9.132], [1.919, 3.788, 9.595], [8.313, 9.128, 11.685], [5.408, 3.419, 7.687], [9.9, 5.67, 8.388], [1.972, 2.623, 10.748], [5.796, 0.362, 11.991], [10.489, 1.35, 7.671], [3.357, 1.663, 6.391], [2.253, 7.688, 11.108], [8.288, 2.269, 6.751], [1.866, 7.533, 12.642], [3.856, 7.292, 10.905], [5.552, 5.457, 15.557], [7.846, 7.953, 10.645], [9.252, 4.658, 5.901], [2.946, 2.609, 7.672], [0.332, 9.541, 6.24], [6.877, 0.194, 13.211], [2.288, 4.052, 8.0], [7.985, 3.82, 6.433], [8.599, 2.178, 9.387], [7.548, 2.528, 10.57], [4.647, 9.438, 7.472], [2.772, 10.276, 9.538], [0.233, 6.815, 6.218], [1.908, 10.267, 8.19], [6.268, 4.406, 8.676], [8.918, 1.454, 7.989], [4.84, 5.424, 6.069], [4.103, 5.746, 16.265], [10.433, 8.205, 8.467], [5.437, 9.416, 11.38], [6.599, 3.806, 10.138], [7.622, 9.087, 7.746], [9.128, 6.964, 10.525], [4.16, 0.255, 6.619], [5.475, 5.844, 8.643], [9.806, 2.385, 12.556], [4.175, 7.852, 7.225], [10.364, 5.351, 6.856], [8.543, 8.26, 6.693], [1.026, 4.237, 6.999], [5.162, 7.844, 11.741], [5.098, 7.54, 13.29], [4.233, 2.712, 5.475], [6.548, 1.294, 10.879], [5.255, 3.833, 6.09], [7.982, 0.681, 20.679], [6.586, 0.662, 24.535], [6.946, 2.462, 20.357], [6.589, 4.162, 24.545], [1.335, 0.66, 24.535], [5.515, 0.63, 20.944], [2.631, 9.402, 24.166], [0.39, 9.502, 18.937], [6.746, 5.844, 20.519], [9.356, 2.41, 22.776], [2.722, 7.683, 20.671], [0.354, 2.293, 18.923], [8.33, 2.333, 18.81], [9.028, 7.662, 24.587], [6.634, 5.908, 22.583], [4.14, 4.157, 19.185], [5.483, 4.103, 20.905], [6.631, 9.412, 22.578], [1.533, 5.877, 20.447], [0.225, 0.662, 20.925], [5.483, 7.683, 20.891], [8.017, 4.322, 20.252], [6.635, 2.418, 22.581], [8.26, 4.864, 17.392], [9.61, 4.017, 18.82], [1.383, 5.906, 22.583], [2.633, 2.406, 24.169], [6.587, 7.663, 24.536], [6.9, 9.378, 20.395], [5.556, 5.878, 18.945], [7.882, 9.408, 24.162], [4.103, 9.404, 22.776], [10.469, 0.66, 23.062], [7.884, 2.408, 24.166], [9.555, 0.538, 16.984], [7.883, 5.909, 24.168], [2.632, 5.904, 24.171], [10.468, 7.659, 23.062], [3.776, 7.656, 24.593], [4.252, 0.631, 19.407], [3.781, 4.154, 24.595], [8.334, 9.456, 18.915], [5.217, 7.656, 23.065], [0.218, 7.726, 20.902], [4.106, 5.906, 22.782], [9.461, 0.669, 19.223], [1.335, 7.656, 24.538], [10.472, 4.159, 23.066], [0.025, 5.952, 18.988], [1.692, 9.435, 20.486], [9.028, 0.656, 24.587], [9.354, 9.41, 22.77], [2.976, 5.918, 19.027], [3.776, 0.651, 24.589], [1.386, 2.416, 22.582], [3.097, 9.486, 18.888], [0.223, 4.106, 20.823], [2.803, 0.66, 20.825], [4.155, 7.648, 19.159], [5.222, 4.158, 23.069], [3.902, 4.36, 17.162], [1.625, 2.391, 20.482], [2.735, 4.109, 20.669], [4.108, 2.408, 22.782], [1.381, 9.407, 22.579], [9.031, 4.157, 24.589], [5.217, 0.656, 23.063], [1.102, 9.813, 15.547], [9.694, 7.851, 19.104], [1.338, 4.159, 24.544], [3.048, 2.268, 18.857], [9.356, 5.909, 22.779], [3.185, 8.49, 14.674], [7.771, 3.154, 15.058], [8.793, 9.371, 14.395], [7.978, 7.39, 20.125], [7.022, 7.086, 16.731], [4.286, 7.23, 17.059], [1.568, 1.926, 16.506], [9.89, 9.542, 15.999], [3.163, 2.16, 14.535], [9.61, 7.979, 16.988], [1.494, 5.118, 13.426], [8.904, 5.809, 14.736], [9.034, 4.273, 15.711], [5.586, 2.716, 15.96], [6.719, 5.187, 13.181], [0.016, 3.836, 16.849], [5.572, 9.438, 18.908], [5.538, 2.339, 18.896], [2.875, 5.972, 15.249]]}, "structure_after_r2SCAN": {"cell_angstrom": [10.5, 10.5, 30.0], "elements": "O O Si O O Si O Si Si O O O Si O O O O O O O O O O Si O O O O O Si Si O Si Si O O O O Si O O O O Si Si O Si Si Si O O Si Si O Si O O O Si O O O Si O Si O O Si O O O Si O O Hf O O O Hf O Hf O O O O O O Hf O O Hf O O O O O Hf O Hf O Hf O Hf O Hf Hf O Hf Hf Hf O Hf O O Hf O O Hf O Hf O Hf O O O O O O O O Hf Hf O Hf O O O O Hf O Hf O O O Ba O O O Ba O Ba Nb O O Ba O Nb Ba Ba O O O O", "tags": "1011100100000111101111000110011001011110001000101000001011010010000110101212212112111221121111211222112222122221212121221122122111121112222112121111111111111111111", "positions_angstrom": [[6.552, 7.012, 11.178], [4.267, 9.809, 9.013], [3.836, 2.163, 13.044], [10.223, 2.994, 13.837], [2.585, 1.26, 10.141], [1.011, 0.326, 6.966], [6.202, 9.382, 7.093], [8.309, 10.015, 12.933], [4.406, 6.244, 7.434], [1.91, 1.123, 5.864], [3.037, 5.492, 7.825], [6.726, 3.792, 5.405], [10.164, 8.204, 6.853], [1.222, 6.739, 10.177], [0.384, 2.413, 11.307], [2.763, 3.004, 12.055], [8.374, 2.926, 11.85], [7.624, 4.59, 7.823], [2.165, 9.226, 10.554], [9.423, 0.668, 12.697], [5.154, 3.02, 13.21], [4.296, 0.784, 12.234], [8.337, 10.475, 8.083], [10.288, 6.881, 9.394], [7.386, 8.302, 9.132], [1.905, 3.787, 9.597], [8.285, 9.066, 11.611], [5.408, 3.419, 7.687], [9.9, 5.67, 8.388], [1.904, 2.593, 10.732], [5.766, 0.288, 11.849], [10.489, 1.35, 7.671], [3.357, 1.663, 6.391], [2.254, 7.696, 11.079], [8.288, 2.269, 6.751], [1.794, 7.597, 12.586], [3.84, 7.255, 10.907], [5.305, 5.193, 15.321], [7.812, 7.876, 10.623], [9.252, 4.658, 5.901], [2.946, 2.609, 7.672], [0.332, 9.541, 6.24], [6.811, 0.148, 13.106], [2.288, 4.052, 8.0], [7.985, 3.82, 6.433], [8.599, 2.178, 9.387], [7.519, 2.486, 10.544], [4.647, 9.438, 7.472], [2.775, 10.286, 9.529], [0.233, 6.815, 6.218], [1.908, 10.267, 8.19], [6.268, 4.406, 8.676], [8.918, 1.454, 7.989], [4.84, 5.424, 6.069], [3.8, 5.424, 15.916], [10.433, 8.205, 8.467], [5.519, 9.317, 11.242], [6.585, 3.788, 10.133], [7.622, 9.087, 7.746], [9.116, 6.907, 10.51], [4.16, 0.255, 6.619], [5.475, 5.844, 8.643], [9.755, 2.249, 12.501], [4.175, 7.852, 7.225], [10.364, 5.351, 6.856], [8.543, 8.26, 6.693], [1.026, 4.237, 6.999], [5.17, 7.799, 11.712], [5.118, 7.572, 13.274], [4.233, 2.712, 5.475], [6.536, 1.229, 10.755], [5.255, 3.833, 6.09], [7.594, 0.357, 20.316], [6.207, 0.32, 24.177], [6.564, 2.138, 20.011], [6.21, 3.819, 24.187], [0.956, 0.318, 24.178], [5.128, 0.273, 20.57], [2.251, 9.06, 23.808], [0.01, 9.16, 18.534], [6.358, 5.512, 20.17], [8.977, 2.067, 22.418], [2.338, 7.35, 20.328], [-0.027, 1.967, 18.601], [7.943, 2.037, 18.461], [8.648, 7.319, 24.23], [6.255, 5.566, 22.225], [3.753, 3.83, 18.832], [5.095, 3.772, 20.547], [6.252, 9.069, 22.22], [1.17, 5.549, 20.108], [-0.145, 0.301, 20.564], [5.1, 7.35, 20.533], [7.63, 3.999, 19.925], [6.256, 2.076, 22.223], [7.961, 4.681, 17.07], [9.257, 3.707, 18.537], [1.004, 5.564, 22.225], [2.254, 2.063, 23.811], [6.208, 7.321, 24.179], [6.516, 9.054, 20.025], [5.184, 5.538, 18.587], [7.503, 9.066, 23.804], [3.724, 9.062, 22.418], [10.09, 0.317, 22.704], [7.504, 2.065, 23.808], [9.238, 0.292, 16.712], [7.504, 5.566, 23.81], [2.252, 5.561, 23.813], [10.089, 7.316, 22.704], [3.397, 7.313, 24.235], [3.861, 0.298, 19.044], [3.402, 3.812, 24.237], [7.957, 9.13, 18.557], [4.838, 7.314, 22.708], [-0.16, 7.426, 20.556], [3.726, 5.564, 22.425], [9.081, 0.363, 18.875], [0.955, 7.313, 24.18], [10.092, 3.817, 22.708], [-0.334, 5.628, 18.7], [1.301, 9.105, 20.119], [8.648, 0.314, 24.229], [8.975, 9.068, 22.412], [2.6, 5.582, 18.68], [3.396, 0.308, 24.231], [1.006, 2.073, 22.224], [2.723, 9.138, 18.541], [-0.16, 3.764, 20.486], [2.43, 0.321, 20.461], [3.769, 7.305, 18.831], [4.843, 3.816, 22.712], [3.555, 4.04, 16.796], [1.257, 2.053, 20.133], [2.352, 3.78, 20.32], [3.728, 2.066, 22.424], [1.002, 9.064, 22.221], [8.652, 3.815, 24.231], [4.838, 0.314, 22.705], [0.924, 9.544, 15.461], [9.316, 7.5, 18.777], [0.959, 3.816, 24.186], [2.677, 1.952, 18.514], [8.976, 5.566, 22.421], [3.066, 8.366, 14.632], [7.646, 3.033, 14.736], [8.662, 9.181, 14.271], [7.578, 7.056, 19.749], [6.632, 6.945, 16.484], [3.919, 6.904, 16.744], [1.304, 1.779, 16.102], [9.717, 9.235, 15.896], [3.231, 1.676, 14.445], [9.294, 7.578, 16.696], [0.96, 5.262, 13.113], [8.922, 5.597, 14.333], [8.873, 4.142, 15.447], [5.532, 2.482, 15.825], [6.521, 5.0, 13.018], [-0.246, 3.631, 16.657], [5.211, 9.092, 18.511], [5.169, 2.01, 18.551], [2.644, 5.688, 14.837]]}, "run_times": ["melt and quench of 2 cells with the learned potential PET-MAD, 64 runs (163 atoms): 2,901 to 10,385 s each on 4 vCPUs (AMD EPYC, Intel Xeon).", "r²SCAN relaxation, 127 runs (163 atoms): 127 to 1,508 s each on 16 vCPUs (AMD EPYC, Intel Xeon).", "HSE06 single point, 4 runs (163 atoms): 476 to 915 s each on 16 vCPUs (AMD EPYC, Intel Xeon)."]}